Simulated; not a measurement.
{"formula": "Sr3Fe2O5Br2", "space_group": "I4/mmm", "property": "band gap", "method": {"name": "HSE06, without phonons or spin–orbit coupling", "program": "dft", "known_error": "In our tests on 44 magnetic insulators of 3d metals, HSE06 missed the measured gap, mostly an edge of absorption, by 0.7 eV on average, and was usually too wide."}, "notes": ["Whether the gap is direct is judged in the zone of the magnetic cell, which is twice as large as the crystal's primitive cell and folds its bands.", "Excitations within a partly filled d shell can absorb light far below this gap.", "The remaining notes are on the crystal's structure and ground state.", "r²SCAN+U+rVV10 can choose the wrong magnetic order, or give one to a crystal that really has none."], "values": {"band_gap_eV": 3.67, "gap_type": "indirect", "least_direct_gap_eV": 3.7, "sizes_of_the_largest_moments_within_atomic_spheres_μB": {"Fe": 3.8}}, "measured": ["Measured: ordered moment 4.07 μB (for Fe, at 2 K, by neutron diffraction, on a powder).", "Measured: ordered moment 4.08 μB (for Fe, 4 K, neutron powder diffraction)."], "structure": {"cell": {"a": 3.956, "c": 25.349}, "sites": [["Sr", "2a", 0, 0, 0], ["Sr", "4e", 0, 0, 0.1457], ["Fe", "4e", 0, 0, 0.4261], ["O", "2b", 0, 0, 0.5], ["O", "8g", 0, 0.5, 0.0836], ["Br", "4e", 0, 0, 0.3]], "relaxed_in": "r²SCAN+U+rVV10 (U = 2.5 eV on Fe)", "starting_structure": "a measured one from the Crystallography Open Database"}, "ground_state": {"method": "r²SCAN+U+rVV10", "program": "dft", "energy_above_hull_meV_per_atom": 0, "band_gap_eV": 2.65, "magnetic_order": "antiferromagnetic"}, "run_times": {"this_property": ["HSE06 single point with band energies (24 atoms, 20 k-points, bands at 8 k-points, spin-polarised): 77 s on 16 vCPUs (AMD EPYC)."]}}